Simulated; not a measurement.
{"formula": "ZrAu6Al", "space_group": "C2/m", "property": "Bader charges", "method": {"name": "r²SCAN, with Bader's analysis of the density", "program": "our DFT code", "known_error": "In our tests on over 100 crystals, our DFT code's and VASP's mean charges of an element differed by 0.01 e in the median, and by about 0.3 e at most, in perchlorates, where our DFT code's match a calculation with all the electrons."}, "notes": ["Sites are numbered by element in the order of the structure's list, and are given only where an element's atoms differ by 0.05 e or more.", "A Bader charge is not an oxidation state: in a salt it's usually smaller, and in an alloy it also counts how the atoms share the space.", "Our own script averages the atoms' charges, and gives any maximum of the density on a bond between two like atoms of a non-metal or metalloid to those atoms.", "Electrons between the atoms, as in an electride, count as an atom's unless the density has a maximum there.", "The values leave out spin–orbit coupling."], "values": {"mean_charges_e": {"Zr": 1.87, "Au": -0.59, "Al": 1.7}, "charges_of_unlike_sites_e": {"Au1": -0.58, "Au2": -0.63, "Au3": -0.58}, "mean_basin_volumes_Å3": {"Zr": 12.9, "Au": 19.9, "Al": 8.2}}, "structure": {"cell": {"a": 9.092, "b": 4.325, "c": 7.906, "beta": 115.53}, "sites": [["Zr", "2a", 0, 0, 0], ["Au", "4i", 0.2333, 0, 0.3785], ["Au", "4i", 0.2519, 0, 0.8646], ["Au", "4i", 0.4878, 0, 0.2557], ["Al", "2c", 0, 0, 0.5]], "relaxed_in": "r²SCAN", "starting_structure": "a calculated one from the Alexandria database"}, "ground_state": {"method": "r²SCAN", "program": "our DFT code", "energy_above_hull_meV_per_atom": 57, "magnetic_order": "none"}, "run_times": {"this_property": ["Our DFT code, r²SCAN single point with Bader charges (8 atoms, 720 k-points): 17 s on 16 vCPUs (AMD EPYC)."]}}